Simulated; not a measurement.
{"formula": "Co3Pd5", "space_group": "Cmmm", "property": "Bader charges", "method": {"name": "r²SCAN, with Bader's analysis of the density", "program": "our DFT code", "known_error": "In our tests on over 100 crystals, our DFT code's and VASP's mean charges of an element differed by 0.01 e in the median, and by about 0.3 e at most, in perchlorates, where our DFT code's match a calculation with all the electrons."}, "notes": ["Sites are numbered by element in the order of the structure's list, and are given only where an element's atoms differ by 0.05 e or more.", "A Bader charge is not an oxidation state: in a salt it's usually smaller, and in an alloy it also counts how the atoms share the space.", "Our own script averages the atoms' charges, and gives any maximum of the density on a bond between two like atoms of a non-metal or metalloid to those atoms.", "Electrons between the atoms, as in an electride, count as an atom's unless the density has a maximum there.", "The remaining notes are on the crystal's structure and ground state.", "r²SCAN puts the magnetic metals Cr, Fe and Co too low in energy beside many of their compounds, so one that has been made can seem unstable, most of all where that element is among its competing phases.", "r²SCAN can give a metal moments that are too large, or that the real one lacks, and can choose the wrong order."], "caution": "The crystal's structure or ground state is in some doubt; see the notes after the results.", "structure": {"cell": {"a": 7.645, "b": 7.791, "c": 3.689}, "sites": [["Co", "2a", 0, 0, 0], ["Co", "4j", 0, 0.2474, 0.5], ["Pd", "2b", 0.5, 0, 0], ["Pd", "4e", 0.25, 0.25, 0], ["Pd", "4h", 0.2375, 0, 0.5]], "relaxed_in": "r²SCAN", "starting_structure": "a guess, made by putting other elements into another crystal's structure, and relaxing or resizing it with learned potentials"}, "values": {"mean_charges_e": {"Co": 0.46, "Pd": -0.28}, "charges_of_unlike_sites_e": {"Pd1": -0.21, "Pd2": -0.28, "Pd3": -0.3}, "mean_basin_volumes_Å3": {"Co": 11.1, "Pd": 15.3}}, "ground_state": {"method": "r²SCAN", "program": "our DFT code", "energy_above_hull_meV_per_atom": 46, "magnetic_order": "ferromagnetic"}, "notes_on_the_results": {"notes": ["The remaining notes are on the crystal's structure and ground state.", "Another structure of this formula, one from Alexandria in space group P4/mmm, lies 23 meV per atom below the crystal."]}, "run_times": {"this_property": ["Our DFT code, r²SCAN single point with Bader charges (8 atoms, 800 k-points, spin-polarised): 51 s on 16 vCPUs (AMD EPYC)."]}}